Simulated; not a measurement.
{"formula": "MoPtSi", "space_group": "Pnma", "property": "Bader charges", "method": {"name": "r²SCAN, with Bader's analysis of the density", "program": "our DFT code", "known_error": "In our tests on over 100 crystals, our DFT code's and VASP's mean charges of an element differed by 0.01 e in the median, and by about 0.3 e at most, in perchlorates, where our DFT code's match a calculation with all the electrons."}, "notes": ["A Bader charge is not an oxidation state: in a salt it's usually smaller, and in an alloy it also counts how the atoms share the space.", "Our own script averages the atoms' charges, and gives any maximum of the density on a bond between two like atoms of a non-metal or metalloid to those atoms.", "Electrons between the atoms, as in an electride, count as an atom's unless the density has a maximum there.", "The values leave out spin–orbit coupling."], "values": {"mean_charges_e": {"Mo": 0.69, "Pt": -1.47, "Si": 0.78}, "mean_basin_volumes_Å3": {"Mo": 14.4, "Pt": 19.0, "Si": 9.9}}, "structure": {"cell": {"a": 6.027, "b": 3.974, "c": 7.229}, "sites": [["Mo", "4c", 0.0299, 0.25, 0.1719], ["Pt", "4c", 0.1459, 0.25, 0.5698], ["Si", "4c", 0.247, 0.25, 0.8851]], "relaxed_in": "r²SCAN", "starting_structure": "a calculated one from the Alexandria database"}, "ground_state": {"method": "r²SCAN", "program": "our DFT code", "energy_above_hull_meV_per_atom": 71, "magnetic_order": "none"}, "run_times": {"this_property": ["Our DFT code, r²SCAN single point with Bader charges (12 atoms, 480 k-points): 62 s on 4 vCPUs (Intel Xeon)."]}}